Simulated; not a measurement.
{"property": "how strain changes a hop's barrier", "host": "polar orthorhombic HfO2", "formula": "HfO2", "defect": "an interstitial Co", "symbol": "Co_i", "method": "Plane-wave PAW DFT, in a supercell of 144 sites with one k-point away from Γ, Gaussian smearing of 0.01 eV and no symmetry, at 0 K and without vibrations, dispersion or spin–orbit coupling. The starts are the lowest form and the highest saddle of the lowest path for long-range travel that a search with elastic bands had found in r²SCAN, without strain and with an older build. r²SCAN relaxed the atoms to 0.005 eV/Å without strain, and to 0.01 at each strain of the series. The saddle, to twice those forces, came from a minimum-mode search that tested its curvature and order once but not its ends, and was mostly followed by relaxations across that mode and our own Newton steps along it. HSE06 and PBEsol each moved the atoms again, without strain. Each method has its own lattice and elastic constants, and its cutoff's middle is 570 eV in r²SCAN, 510 eV in HSE06 and 510 eV in PBEsol. Each relaxed cell was searched for lower electronic states, with an open shell's net spin held. A strained one starts from the unstrained structure and magnetic order, so another form may come lower under strain. Dipoles come from the stress less the perfect supercell's, averaged over the defect's own symmetry. Charged formation energies have Kumagai and Oba's correction, with r²SCAN's static permittivity and its slope in the strain. Their dipoles take the band edge's own slope, in place of the program's estimated offset. A barrier is a plain difference of energies.", "known_error": "This kind missed its check against measurements. The main methods missed five measured migration volumes, all small, by 93% of their mean size on average. Only one was in a host with a gap, germanium, where r²SCAN has the right sign but over twice the size. No saddle's anisotropy was checked. A migration volume can depend on the supercell's size, mostly in oxides and Ge. In r²SCAN a larger supercell changed 13 of 77 migration volumes by over 10% and 0.5 Å³, with a median of 19% among those. Ten of them were among the 32 in oxides, and two among the five in Ge.", "definitions": "Strain and stress are positive in tension. The conventional cell's a lies along x and its b in the plane of x and y, and tensors are listed as xx, yy, zz, yz, xz and xy. The elastic dipole is minus the formation energy's slope in the strain, with the atoms' chemical potentials fixed. The relaxation volume is that energy's slope in the pressure, where 1 Å³ is 6.24 meV/GPa. It's the crystal's change of volume at a fixed number of sites. An atom's listed neighbours are only its nearest, and may leave out bonds that are over about a tenth longer. A charged defect's values depend on where its electrons go, and have the Fermi level tied to the valence band's top unless they name the conduction band. Where a strain splits either edge, dipoles and slopes take its mean. The barrier is the saddle's energy over the lowest form's, which needn't lie beside it, and leaves out the defect's formation. The migration dipole is the saddle's less the mean over the lowest form's orientations, and a positive migration volume means that pressure raises the barrier. Under biaxial strain the crystal is a film on the named plane with a free face, and under uniaxial stress a bar along the named direction with free sides, both by linear elasticity.", "notes": ["By the search, a change of spin on the way could lower the barrier.", "This charge needn't be the stable one at a given Fermi level.", "Without strain, one such path runs only along one line, or any equivalent one, and the search found none as low that spreads further.", "All the methods share a supercell and k-point that needn't have the host's symmetry. Where an unpaired electron has nearly equal orbitals to choose from, that can pick one or turn the dipole.", "In r²SCAN the search for lower electronic states lowered the saddle by 0.23 eV, and the values are for that lower state.", "At some strains the program doubted the state or energy of the saddle (changed_orbitals)."], "host_crystal": {"space_group": "Pca2_1", "a_b_c_Å": {"r²SCAN": [5.246, 5.03, 5.059], "HSE06": [5.245, 5.034, 5.061], "PBEsol": [5.228, 5.018, 5.042]}, "volume_per_atom_Å3": {"r²SCAN": 11.12, "HSE06": 11.14, "PBEsol": 11.02}, "bulk_modulus_GPa": {"r²SCAN": 223, "HSE06": 222, "PBEsol": 222}, "elastic_constants_in_r²SCAN_GPa": {"C11": 391, "C12": 149, "C13": 112, "C22": 419, "C23": 134, "C33": 411, "C44": 98, "C55": 94, "C66": 138}, "band_gap_eV": {"r²SCAN": 4.94, "HSE06": 6.09, "PBEsol": 4.34}, "gap_under_pressure_meV_per_GPa": {"r²SCAN": 11.1, "HSE06": 8.8, "PBEsol": 11.4}}, "lowest_form": {"charge": 3, "net_spin_μB": 0, "structure_in_r²SCAN": {"point_group_within_0.1_Å": "1", "in_words": "One Co lies between the sites, with 6 O at 1.84 to 1.95 Å and 1 Hf at 2.54 Å. The host's other largest moves are O by 0.73 Å, Hf by 0.33 Å and Hf by 0.33 Å.", "nearest_atoms_Å": ["Co 0.00 0.00 0.00", "O 1.30 0.86 -0.98", "O -1.08 -1.19 0.98", "O -0.46 -1.18 -1.41", "O -0.03 1.33 1.39", "O 1.33 -1.14 0.82", "O -1.22 1.28 -0.81", "Hf -2.52 -0.25 -0.19", "Hf 0.78 -0.11 2.60"]}, "Bader_charges_and_volumes_in_r²SCAN": "Co +1.34 e and 6.8 Å³; the perfect host's Hf +2.74 e and 9.8 Å³; the perfect host's O -1.37 e and 11.8 Å³", "elastic_dipole_eV": {"r²SCAN": [36.2, 12.6, 16.7, 1.5, 5.5, 0.6], "HSE06": [37.8, 12.0, 17.4, 1.6, 5.5, 0.3], "PBEsol": [31.8, 11.6, 15.0, 1.2, 5.3, 0.7]}, "relaxation_volume_Å3": {"r²SCAN": 16.2, "HSE06": 16.9, "PBEsol": 14.1}, "relaxation_volume_with_the_Fermi_level_at_the_conduction_band_Å3": {"r²SCAN": 21.5, "HSE06": 21.2, "PBEsol": 19.6}}, "saddle": {"charge": 3, "net_spin_μB": 4, "structure_in_r²SCAN": {"point_group_within_0.04_Å": "1", "in_words": "One Co lies between the sites, with 4 O at 1.75 to 1.93 Å and 1 Hf at 2.47 Å. The host's other largest moves are Hf by 0.52 Å, O by 0.48 Å, Hf by 0.39 Å and O by 0.38 Å. The largest moments, in μB, are 2.67 on Co, 0.28 on O, 0.27 on O and 0.25 on O.", "nearest_atoms_Å": ["Co 0.00 0.00 0.00", "O -0.12 -1.71 -0.35", "O 1.61 0.43 0.66", "O -1.16 1.19 0.66", "O 0.22 0.87 -1.71", "Hf 1.39 -0.89 -1.83", "Hf -2.15 -0.66 1.30"]}, "Bader_charges_and_volumes_in_r²SCAN": "Co +1.35 e and 7.8 Å³", "elastic_dipole_eV": {"r²SCAN": [29.9, 12.1, 18.4, 8.9, -6.7, -1.5], "HSE06": [32.5, 12.5, 20.7, 9.1, -7.5, -0.8], "PBEsol": [27.4, 11.1, 15.6, 8.0, -5.7, -2.0]}, "relaxation_volume_Å3": {"r²SCAN": 14.9, "HSE06": 16.4, "PBEsol": 13.1}, "relaxation_volume_with_the_Fermi_level_at_the_conduction_band_Å3": {"r²SCAN": 20.2, "HSE06": 20.7, "PBEsol": 18.6}}, "hop": {"largest_moves_between_its_ends": "Co by (-1.0, -0.1, -1.5) Å", "barrier_eV": {"r²SCAN": 2.88, "HSE06": 2.86, "PBEsol": 2.98}, "migration_dipole_eV": {"r²SCAN": [-6.3, -0.6, 1.6, 8.9, -6.7, -1.5], "HSE06": [-5.4, 0.4, 3.2, 9.1, -7.5, -0.8], "PBEsol": [-4.5, -0.6, 0.6, 8.0, -5.7, -2.0]}, "migration_volume_Å3": {"r²SCAN": -1.3, "HSE06": -0.6, "PBEsol": -1.0}, "slopes_of_the_barrier": {"meV_per_%_of_biaxial_strain": {"(0 0 1)": {"r²SCAN": 79, "HSE06": 68, "PBEsol": 54}}, "meV_per_%_of_strain_under_uniaxial_stress": {"[1 0 0]": {"r²SCAN": 65, "HSE06": 61, "PBEsol": 44}}}, "classical_rates_with_an_assumed_prefactor_of_1e13_per_s": {"at_400_°C": {"log10_of_hops_per_s": {"r²SCAN": -8.5, "HSE06": -8.4, "PBEsol": -9.3}, "factor_at_1_GPa_of_pressure": {"r²SCAN": 1.2, "HSE06": 1.1, "PBEsol": 1.1}, "range_of_the_methods_in_decades": 0.9}}}, "agreement_of_the_methods": "Each of the defect's volumes and slopes has 3 methods. Of the 7 that aren't close to zero, they agree on every sign, and their range is a median 20% of the largest size.", "series_in_r²SCAN": {"hydrostatic_pressure": {"volume_change_%": [-1.5, 0.0, 1.5], "pressure_GPa": [3.49, 0.0, -3.19], "lowest_form": {"mean_distance_from_Co_to_its_6_nearest_O_Å": [1.898, 1.903, 1.908]}, "saddle": {"mean_distance_from_Co_to_its_4_nearest_O_Å": [1.81, 1.816, 1.822]}, "barrier_eV": [2.843, 2.875, 2.9]}, "biaxial_strain_on_(0 0 1)": {"strain_%": [-2.0, -1.0, 0.0, 1.0, 2.0], "stress_GPa": [-10.48, -5.03, 0.0, 4.53, 8.4], "volume_change_per_unit_strain": 1.4, "lowest_form": {"mean_distance_from_Co_to_its_6_nearest_O_Å": [1.894, 1.899, 1.903, 1.908, 1.914]}, "saddle": {"mean_distance_from_Co_to_its_4_nearest_O_Å": [1.798, 1.807, 1.816, 1.826, 1.837]}, "barrier_eV": [2.722, 2.8, 2.875, 2.96, 3.051]}, "uniaxial_stress_along_[1 0 0]": {"strain_%": [-1.0, 0.0, 1.0], "stress_GPa": [-3.38, 0.0, 3.15], "volume_change_per_unit_strain": 0.52, "lowest_form": {"mean_distance_from_Co_to_its_6_nearest_O_Å": [1.902, 1.903, 1.904]}, "saddle": {"mean_distance_from_Co_to_its_4_nearest_O_Å": [1.811, 1.816, 1.823]}, "barrier_eV": [2.816, 2.875, 2.946]}}, "run_times": ["r²SCAN relaxation and search for lower states of the perfect supercell, in the DFT code (144 atoms): 171 s on 16 vCPUs (AMD EPYC).", "r²SCAN relaxation and search for lower states, in the DFT code (145 atoms): 289 s on 16 vCPUs (Intel Xeon).", "r²SCAN relaxations and searches for lower states under strain of the perfect supercell, in the DFT code, 3 runs (144 atoms): 252 to 462 s each on 16 vCPUs (AMD EPYC).", "r²SCAN relaxations and searches for lower states under strain, in the DFT code (145 atoms): 7,913 s on 16 vCPUs (AMD EPYC 9755).", "r²SCAN saddle search and search for lower states, in the DFT code (145 atoms): 4,120 s on 16 vCPUs (AMD EPYC).", "r²SCAN saddle searches and searches for lower states under strain, in the DFT code (145 atoms): 9,934 s on 16 vCPUs (Intel Xeon).", "HSE06 relaxation and search for lower states of the perfect supercell, in the DFT code (144 atoms): 43 s on one H200.", "HSE06 relaxation and search for lower states, in the DFT code (145 atoms): 3,405 s on 16 vCPUs (Intel Xeon).", "HSE06 saddle search and search for lower states, in the DFT code (145 atoms): 3,511 s on 16 vCPUs (AMD EPYC).", "PBEsol relaxation and search for lower states of the perfect supercell, in the DFT code (144 atoms): 105 s on 8 vCPUs (AMD EPYC).", "PBEsol relaxation and search for lower states, in the DFT code (145 atoms): 385 s on 8 vCPUs (Intel Xeon).", "PBEsol saddle search and search for lower states, in the DFT code (145 atoms): 2,159 s on 8 vCPUs (Intel Xeon)."]}